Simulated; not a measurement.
{"material": "amorphous La₁O₁.₂₉N₀.₁₄ on InGaAs₂", "family": "amorphous insulators on silicon, germanium and other cubic channels", "design": {"channel": "InGaAs2", "host": "La", "guest": null, "share": 0.3, "nitrogen": 0.1}, "what": "one periodic stack of amorphous La₁O₁.₂₉N₀.₁₄ and InGaAs₂(001), with two interfaces", "formula": "Ga24In24La52As40N8O78", "method": "A stack is periodic, with two abrupt interfaces on InGaAs₂(001), and has no native oxide, interlayer, hydrogen or fixed charge. Both of the channel's faces end in Ga and In. The insulator has just enough extra anions to take the electrons of the faces' cut bonds. The channel is an unstrained, ordered cell of eight atoms, and not a random alloy. The insulator was melted and quenched between the faces by the learned potential PET-MAD, with every mass set to 25 u, under restraints that keep the channel whole, its back bonds free of anions, the anions apart and the film unpolarised. Then r²SCAN relaxed it for up to about eight steps at one k-point, with the channel's inner planes held, and lined up the two sides by the potentials at their atoms. The insulator's edges are medians over 6 cells of the glass alone, which PET-MAD quenched and r²SCAN relaxed. They are from PBE0 with 1/ε∞ of exact exchange, in one snapshot of PET-MAD's zero-point and 300 K vibrations. The channel's edges are HSE06's at r²SCAN's lattice, with the valence edge raised as spin–orbit coupling raises r²SCAN's. The code is our DFT code, but for the channel's lattice and spin–orbit shift and the glass's ε∞, which are VASP's.", "check_against_measurements": {"summary": "This method failed its check, against internal photoemission from one group on 12 channels and photoemission from seven groups on silicon. Between channels, a change in the insulator's conduction edge over the channel's valence edge was 0.68 eV off (root mean square), where 0.5 was allowed and predicting no change gives 0.70. A change of insulator was 0.69 eV off for electrons, against 0.64, and 0.87 for holes, against 0.92. Without silica, both were about twice as far off as predicting no change. Against internal photoemission, the conduction edges of insulators other than silica lay 0.5 eV too low on silicon, on average, and 0.5 eV too high on germanium. Barriers for holes were 0.7 eV too high on average, and Al₂O₃'s and HfO₂'s on silicon 0.9 to 2.3 eV too high. Nine of the alloy channels weren't compared, SiGe among them. The channel's gap, which the barrier for electrons subtracts, is unchecked, as are the density, the permittivity and the bonds.", "properties": {}}, "caveats": ["The potential feels no long-range field, and it sets where the ions near the interface end up, and so the interface's dipole. Melting eight pairs again in r²SCAN moved their mean barriers by up to 0.7 eV, and the standard errors leave that out.", "A stack has a gap if r²SCAN gives it over 0.3 eV at its one k-point. The others are averaged in, and the mean is unsound if they are the majority.", "By our own rule, a cell is partly crystallised if its cations' strongest Bragg peak is over half a perfect crystal's. Glassy ones have 0.15 to 0.4 of it, and some lie between.", "The hybrid's gaps of these glasses can miss those of real films by about 2 eV either way. Silica's is 9.9 eV against a measured 8.9 (Afanas'ev and Stesmans, 2000)."], "this_stack": {"electron_barrier_ev": 2.352, "hole_barrier_ev": 1.045, "r2scan_gap_at_one_k_point_ev": 1.086}, "mean_of_all_stacks": {"electron_barrier_ev": 2.419, "hole_barrier_ev": 0.979, "percent_with_a_gap": 90.0}, "partly_crystallised": false, "strongest_bragg_peak_of_the_cations": 0.294, "mean_atom_of_the_channel_faces": {"bonds_to_insulator_anions": 2.0, "bonds_to_insulator_cations": 0.0, "bonds_along_the_face": 0.0, "share_with_under_four_bonds": 0.062}, "largest_force_left_ev_angstrom": 0.256, "quench_ps": 13.8, "structure_from_learned_potential": {"lattice_angstrom": [[11.782, 0.0, 0.0], [0.0, 11.782, 0.0], [0.0, 0.0, 35.166]], "sites_fractional": [["Ga", 0.0157, 0.0076, 0.4159], ["In", 0.2126, 0.2239, 0.4203], ["Ga", 0.9568, 0.4503, 0.4223], ["In", 0.3105, 0.8011, 0.4263], ["Ga", 0.516, 0.0124, 0.4188], ["In", 0.7357, 0.2471, 0.4106], ["Ga", 0.51, 0.5157, 0.4173], ["In", 0.7278, 0.7122, 0.4275], ["As", 0.1043, 0.3699, 0.3789], ["As", 0.384, 0.1329, 0.3795], ["As", 0.1274, 0.8669, 0.3801], ["As", 0.3858, 0.6381, 0.3795], ["As", 0.6061, 0.3815, 0.374], ["As", 0.8855, 0.1212, 0.3761], ["As", 0.624, 0.8676, 0.3821], ["As", 0.8833, 0.6179, 0.3824], ["Ga", 0.9982, 0.2484, 0.3339], ["In", 0.252, 0.0013, 0.3361], ["Ga", 0.0029, 0.7483, 0.3366], ["In", 0.2487, 0.5024, 0.3373], ["Ga", 0.4939, 0.249, 0.3342], ["In", 0.7478, 0.9933, 0.3357], ["Ga", 0.5041, 0.7533, 0.3357], ["In", 0.753, 0.504, 0.3347], ["As", 0.1151, 0.125, 0.2931], ["As", 0.385, 0.375, 0.2931], ["As", 0.1151, 0.625, 0.2931], ["As", 0.385, 0.875, 0.2931], ["As", 0.6151, 0.125, 0.2931], ["As", 0.885, 0.375, 0.2931], ["As", 0.6151, 0.625, 0.2931], ["As", 0.885, 0.875, 0.2931], ["Ga", 0.0, 0.0, 0.2513], ["In", 0.25, 0.25, 0.2513], ["Ga", 0.0, 0.5, 0.2513], ["In", 0.25, 0.75, 0.2513], ["Ga", 0.5, 0.0, 0.2513], ["In", 0.75, 0.25, 0.2513], ["Ga", 0.5, 0.5, 0.2513], ["In", 0.75, 0.75, 0.2513], ["As", 0.1151, 0.375, 0.2094], ["As", 0.385, 0.125, 0.2094], ["As", 0.1151, 0.875, 0.2094], ["As", 0.385, 0.625, 0.2094], ["As", 0.6151, 0.375, 0.2094], ["As", 0.885, 0.125, 0.2094], ["As", 0.6151, 0.875, 0.2094], ["As", 0.885, 0.625, 0.2094], ["Ga", 0.0, 0.25, 0.1675], ["In", 0.25, 0.0, 0.1675], ["Ga", 0.0, 0.75, 0.1675], ["In", 0.25, 0.5, 0.1675], ["Ga", 0.5, 0.25, 0.1675], ["In", 0.75, 0.0, 0.1675], ["Ga", 0.5, 0.75, 0.1675], ["In", 0.75, 0.5, 0.1675], ["As", 0.1151, 0.125, 0.1256], ["As", 0.385, 0.375, 0.1256], ["As", 0.1151, 0.625, 0.1256], ["As", 0.385, 0.875, 0.1256], ["As", 0.6151, 0.125, 0.1256], ["As", 0.885, 0.375, 0.1256], ["As", 0.6151, 0.625, 0.1256], ["As", 0.885, 0.875, 0.1256], ["Ga", 0.9975, 0.9967, 0.0831], ["In", 0.2565, 0.2481, 0.0847], ["Ga", 0.998, 0.5032, 0.0835], ["In", 0.2504, 0.7533, 0.0844], ["Ga", 0.5056, 0.9962, 0.0833], ["In", 0.7537, 0.2444, 0.0816], ["Ga", 0.5146, 0.4876, 0.0847], ["In", 0.7478, 0.7537, 0.0788], ["As", 0.1229, 0.3774, 0.0439], ["As", 0.4022, 0.1355, 0.0428], ["As", 0.12, 0.8812, 0.0405], ["As", 0.4005, 0.6215, 0.0471], ["As", 0.638, 0.3821, 0.0372], ["As", 0.8827, 0.1122, 0.0369], ["As", 0.6211, 0.8961, 0.0353], ["As", 0.8911, 0.6198, 0.036], ["Ga", 0.0124, 0.2438, 0.0037], ["In", 0.2491, 0.0314, 0.0058], ["Ga", 0.0276, 0.7362, 0.9986], ["In", 0.2333, 0.5401, 0.01], ["Ga", 0.5179, 0.257, 0.9979], ["In", 0.7485, 0.04, 0.977], ["Ga", 0.5213, 0.7347, 0.0058], ["In", 0.812, 0.4545, 0.9892], ["O", 0.926, 0.4404, 0.7114], ["La", 0.7719, 0.19, 0.4995], ["O", 0.5957, 0.4663, 0.5743], ["La", 0.0187, 0.7384, 0.4632], ["O", 0.835, 0.3024, 0.548], ["La", 0.0403, 0.9875, 0.9406], ["O", 0.3444, 0.5294, 0.5326], ["La", 0.1876, 0.8563, 0.8261], ["O", 0.9322, 0.118, 0.8277], ["O", 0.3863, 0.8448, 0.883], ["O", 0.7321, 0.2525, 0.8801], ["La", 0.7394, 0.4655, 0.8578], ["La", 0.1013, 0.0129, 0.5071], ["N", 0.1463, 0.3433, 0.6313], ["La", 0.7147, 0.6281, 0.5869], ["La", 0.8986, 0.6358, 0.6917], ["La", 0.3785, 0.4404, 0.8479], ["O", 0.8719, 0.0741, 0.9281], ["O", 0.5513, 0.446, 0.883], ["La", 0.4528, 0.0934, 0.8183], ["O", 0.5463, 0.9114, 0.7087], ["O", 0.6894, 0.6303, 0.8201], ["La", 0.3006, 0.6305, 0.7598], ["O", 0.419, 0.2699, 0.5429], ["La", 0.5963, 0.9432, 0.5824], ["La", 0.6352, 0.2605, 0.7643], ["N", 0.7747, 0.5482, 0.6503], ["La", 0.9257, 0.46, 0.5181], ["La", 0.9963, 0.2104, 0.5772], ["O", 0.9027, 0.8307, 0.6648], ["O", 0.3632, 0.506, 0.6222], ["O", 0.1141, 0.2225, 0.7588], ["La", 0.3687, 0.9534, 0.7296], ["O", 0.6113, 0.1542, 0.9676], ["O", 0.1184, 0.0938, 0.4439], ["La", 0.5469, 0.5194, 0.5105], ["N", 0.0614, 0.6163, 0.6486], ["O", 0.0329, 0.0315, 0.7008], ["O", 0.2957, 0.963, 0.9532], ["O", 0.7085, 0.9074, 0.9389], ["La", 0.2907, 0.0092, 0.6035], ["O", 0.9775, 0.3691, 0.8582], ["La", 0.2569, 0.7348, 0.9188], ["O", 0.6433, 0.6658, 0.9819], ["O", 0.909, 0.5875, 0.5682], ["O", 0.1899, 0.4795, 0.7398], ["O", 0.0147, 0.8328, 0.5261], ["La", 0.7654, 0.0565, 0.8571], ["La", 0.662, 0.9225, 0.7651], ["La", 0.2679, 0.3695, 0.5736], ["O", 0.6674, 0.9828, 0.6451], ["O", 0.4593, 0.3046, 0.8039], ["La", 0.0749, 0.5396, 0.8608], ["O", 0.2122, 0.6816, 0.8507], ["La", 0.5177, 0.8918, 0.9323], ["O", 0.1331, 0.8836, 0.6156], ["La", 0.7802, 0.3447, 0.6757], ["O", 0.7191, 0.4064, 0.7953], ["La", 0.6618, 0.7974, 0.6719], ["O", 0.306, 0.3044, 0.6951], ["O", 0.6275, 0.4118, 0.7174], ["La", 0.4053, 0.6757, 0.582], ["O", 0.6511, 0.0963, 0.8041], ["O", 0.1622, 0.1099, 0.5613], ["O", 0.1143, 0.1659, 0.901], ["O", 0.408, 0.8706, 0.5831], ["La", 0.9869, 0.0367, 0.7683], ["O", 0.7419, 0.5042, 0.935], ["O", 0.9993, 0.5823, 0.7996], ["O", 0.4893, 0.1019, 0.6073], ["N", 0.4386, 0.341, 0.9602], ["La", 0.2938, 0.0468, 0.8952], ["O", 0.4407, 0.1336, 0.7492], ["N", 0.0775, 0.3907, 0.5497], ["O", 0.127, 0.149, 0.9808], ["La", 0.2287, 0.4852, 0.6706], ["O", 0.4332, 0.5773, 0.7164], ["La", 0.8197, 0.8952, 0.5173], ["O", 0.6016, 0.7152, 0.9019], ["La", 0.6124, 0.5616, 0.7611], ["O", 0.96, 0.9295, 0.4571], ["La", 0.55, 0.2455, 0.909], ["O", 0.826, 0.9876, 0.7402], ["La", 0.5924, 0.2699, 0.5744], ["La", 0.8457, 0.0368, 0.6739], ["La", 0.9119, 0.263, 0.9111], ["La", 0.3061, 0.3007, 0.7575], ["O", 0.5558, 0.686, 0.6311], ["La", 0.5358, 0.4943, 0.6585], ["La", 0.5406, 0.5442, 0.9431], ["O", 0.406, 0.9362, 0.447], ["O", 0.2182, 0.7053, 0.4659], ["La", 0.5345, 0.1293, 0.6696], ["O", 0.011, 0.8691, 0.8022], ["O", 0.2006, 0.3949, 0.8189], ["O", 0.9611, 0.8087, 0.9577], ["O", 0.7059, 0.1736, 0.7039], ["O", 0.4451, 0.5995, 0.8048], ["O", 0.2474, 0.0567, 0.8272], ["O", 0.1509, 0.6587, 0.9763], ["La", 0.1098, 0.2191, 0.8374], ["O", 0.7223, 0.8731, 0.8291], ["O", 0.9132, 0.2086, 0.643], ["La", 0.7851, 0.7174, 0.9328], ["O", 0.3477, 0.253, 0.8858], ["La", 0.1486, 0.1893, 0.6793], ["O", 0.6131, 0.1263, 0.4426], ["O", 0.2331, 0.8094, 0.7416], ["O", 0.5118, 0.0574, 0.8848], ["O", 0.1464, 0.8971, 0.8918], ["La", 0.9855, 0.4653, 0.6164], ["La", 0.1192, 0.8667, 0.6791], ["N", 0.7854, 0.8262, 0.577], ["O", 0.8559, 0.35, 0.4475], ["La", 0.2521, 0.3259, 0.938], ["O", 0.2606, 0.2977, 0.4712], ["O", 0.0317, 0.5247, 0.463], ["O", 0.9337, 0.0827, 0.5252], ["O", 0.4255, 0.729, 0.9604], ["O", 0.6732, 0.0687, 0.5376], ["O", 0.6185, 0.3196, 0.5031], ["O", 0.611, 0.5951, 0.4473], ["O", 0.8902, 0.6389, 0.8738], ["O", 0.4695, 0.9035, 0.794], ["O", 0.7169, 0.7204, 0.7335], ["La", 0.5392, 0.754, 0.8413], ["La", 0.9799, 0.7729, 0.5941], ["La", 0.0186, 0.4177, 0.7668], ["La", 0.2403, 0.4985, 0.4781], ["N", 0.9362, 0.3399, 0.97], ["La", 0.8661, 0.7283, 0.8163], ["O", 0.4328, 0.4458, 0.4572], ["O", 0.2528, 0.4944, 0.9055], ["N", 0.2716, 0.0218, 0.6722], ["La", 0.451, 0.2441, 0.4798], ["O", 0.5985, 0.3038, 0.6417], ["O", 0.5598, 0.688, 0.5453], ["O", 0.8213, 0.7295, 0.4774]]}, "structure_after_r2scan": {"lattice_angstrom": [[11.782, 0.0, 0.0], [0.0, 11.782, 0.0], [0.0, 0.0, 35.166]], "sites_fractional": [["Ga", 0.0106, 0.0013, 0.415], ["In", 0.2062, 0.2185, 0.4195], ["Ga", 0.951, 0.4491, 0.4207], ["In", 0.3035, 0.7986, 0.4256], ["Ga", 0.5127, 0.0087, 0.4171], ["In", 0.7303, 0.2457, 0.4105], ["Ga", 0.5053, 0.5104, 0.416], ["In", 0.7219, 0.7046, 0.4273], ["As", 0.1014, 0.3678, 0.3782], ["As", 0.3808, 0.132, 0.3787], ["As", 0.1245, 0.8647, 0.3785], ["As", 0.3841, 0.6379, 0.3787], ["As", 0.6031, 0.378, 0.3728], ["As", 0.8824, 0.1212, 0.3762], ["As", 0.6222, 0.8631, 0.3816], ["As", 0.88, 0.6175, 0.3811], ["Ga", 0.9957, 0.2461, 0.3338], ["In", 0.2505, 0.9997, 0.336], ["Ga", 0.0007, 0.7461, 0.3365], ["In", 0.2476, 0.5013, 0.3378], ["Ga", 0.492, 0.2466, 0.3337], ["In", 0.7466, 0.9918, 0.3361], ["Ga", 0.5028, 0.752, 0.3355], ["In", 0.7507, 0.5015, 0.3347], ["As", 0.1151, 0.125, 0.2931], ["As", 0.385, 0.375, 0.2931], ["As", 0.1151, 0.625, 0.2931], ["As", 0.385, 0.875, 0.2931], ["As", 0.6151, 0.125, 0.2931], ["As", 0.885, 0.375, 0.2931], ["As", 0.6151, 0.625, 0.2931], ["As", 0.885, 0.875, 0.2931], ["Ga", 0.0, 0.0, 0.2513], ["In", 0.25, 0.25, 0.2513], ["Ga", 0.0, 0.5, 0.2513], ["In", 0.25, 0.75, 0.2513], ["Ga", 0.5, 0.0, 0.2513], ["In", 0.75, 0.25, 0.2513], ["Ga", 0.5, 0.5, 0.2513], ["In", 0.75, 0.75, 0.2513], ["As", 0.1151, 0.375, 0.2094], ["As", 0.385, 0.125, 0.2094], ["As", 0.1151, 0.875, 0.2094], ["As", 0.385, 0.625, 0.2094], ["As", 0.6151, 0.375, 0.2094], ["As", 0.885, 0.125, 0.2094], ["As", 0.6151, 0.875, 0.2094], ["As", 0.885, 0.625, 0.2094], ["Ga", 0.0, 0.25, 0.1675], ["In", 0.25, 0.0, 0.1675], ["Ga", 0.0, 0.75, 0.1675], ["In", 0.25, 0.5, 0.1675], ["Ga", 0.5, 0.25, 0.1675], ["In", 0.75, 0.0, 0.1675], ["Ga", 0.5, 0.75, 0.1675], ["In", 0.75, 0.5, 0.1675], ["As", 0.1151, 0.125, 0.1256], ["As", 0.385, 0.375, 0.1256], ["As", 0.1151, 0.625, 0.1256], ["As", 0.385, 0.875, 0.1256], ["As", 0.6151, 0.125, 0.1256], ["As", 0.885, 0.375, 0.1256], ["As", 0.6151, 0.625, 0.1256], ["As", 0.885, 0.875, 0.1256], ["Ga", 0.9944, 0.9989, 0.0833], ["In", 0.2546, 0.2495, 0.0845], ["Ga", 0.9966, 0.5053, 0.0835], ["In", 0.249, 0.7542, 0.0846], ["Ga", 0.5031, 0.9985, 0.0828], ["In", 0.7505, 0.2471, 0.0818], ["Ga", 0.5102, 0.4917, 0.0847], ["In", 0.7465, 0.7556, 0.0787], ["As", 0.1197, 0.3796, 0.0447], ["As", 0.3959, 0.1344, 0.042], ["As", 0.1151, 0.8799, 0.0422], ["As", 0.3965, 0.625, 0.0472], ["As", 0.6299, 0.3835, 0.0388], ["As", 0.876, 0.113, 0.0385], ["As", 0.6206, 0.8985, 0.0358], ["As", 0.887, 0.6219, 0.0371], ["Ga", 0.0013, 0.2496, 0.0062], ["In", 0.2333, 0.0352, 0.0066], ["Ga", 0.0245, 0.7364, 0.9994], ["In", 0.2357, 0.535, 0.0091], ["Ga", 0.5054, 0.265, 0.9984], ["In", 0.7378, 0.0469, 0.9778], ["Ga", 0.5159, 0.7408, 0.0058], ["In", 0.7976, 0.4605, 0.9915], ["O", 0.9075, 0.4418, 0.7113], ["La", 0.757, 0.1745, 0.4992], ["O", 0.5761, 0.4561, 0.5756], ["La", 0.0119, 0.7339, 0.4652], ["O", 0.811, 0.287, 0.5491], ["La", 0.0258, 0.9975, 0.9397], ["O", 0.3292, 0.5164, 0.5291], ["La", 0.1798, 0.8527, 0.8263], ["O", 0.913, 0.1209, 0.8278], ["O", 0.3729, 0.8599, 0.8837], ["O", 0.7161, 0.264, 0.8805], ["La", 0.7265, 0.4702, 0.8551], ["La", 0.0912, 0.0119, 0.5069], ["N", 0.1259, 0.3314, 0.6273], ["La", 0.702, 0.6274, 0.5839], ["La", 0.8732, 0.6318, 0.6873], ["La", 0.3573, 0.4484, 0.8478], ["O", 0.8541, 0.0869, 0.9301], ["O", 0.5333, 0.4559, 0.8829], ["La", 0.437, 0.105, 0.8217], ["O", 0.507, 0.9223, 0.713], ["O", 0.6745, 0.6378, 0.8187], ["La", 0.3098, 0.6463, 0.7508], ["O", 0.4075, 0.2541, 0.5413], ["La", 0.5867, 0.9267, 0.5846], ["La", 0.6064, 0.2678, 0.7632], ["N", 0.7552, 0.5337, 0.6474], ["La", 0.9077, 0.4441, 0.5153], ["La", 0.9735, 0.1979, 0.578], ["O", 0.9192, 0.8278, 0.6607], ["O", 0.3469, 0.5008, 0.6203], ["O", 0.0936, 0.2269, 0.7621], ["La", 0.3363, 0.9762, 0.7349], ["O", 0.6014, 0.1631, 0.969], ["O", 0.1154, 0.0863, 0.4423], ["La", 0.5324, 0.5059, 0.51], ["N", 0.0396, 0.6005, 0.6424], ["O", 0.0215, 0.0252, 0.7021], ["O", 0.2558, 0.9644, 0.9529], ["O", 0.7082, 0.9084, 0.9407], ["La", 0.2821, 0.0044, 0.6025], ["O", 0.9544, 0.3752, 0.8607], ["La", 0.2374, 0.7599, 0.9232], ["O", 0.6366, 0.6681, 0.9828], ["O", 0.8927, 0.5768, 0.564], ["O", 0.1903, 0.4948, 0.7376], ["O", 0.0119, 0.8288, 0.5246], ["La", 0.744, 0.0653, 0.8577], ["La", 0.6416, 0.9471, 0.7644], ["La", 0.242, 0.3468, 0.5685], ["O", 0.6452, 0.9576, 0.6494], ["O", 0.4343, 0.3145, 0.8058], ["La", 0.0564, 0.5444, 0.8623], ["O", 0.1959, 0.6894, 0.861], ["La", 0.5183, 0.8956, 0.9297], ["O", 0.1338, 0.8714, 0.6142], ["La", 0.7676, 0.3268, 0.678], ["O", 0.7018, 0.4111, 0.7942], ["La", 0.5876, 0.7751, 0.6793], ["O", 0.2747, 0.3042, 0.6952], ["O", 0.6043, 0.4086, 0.7152], ["La", 0.3877, 0.6652, 0.5791], ["O", 0.6322, 0.1087, 0.8044], ["O", 0.1509, 0.1109, 0.5609], ["O", 0.1011, 0.171, 0.9022], ["O", 0.397, 0.8614, 0.5831], ["La", 0.9749, 0.0347, 0.769], ["O", 0.7309, 0.5031, 0.9365], ["O", 0.9776, 0.5875, 0.8014], ["O", 0.4822, 0.0897, 0.6067], ["N", 0.4246, 0.3529, 0.9623], ["La", 0.278, 0.0488, 0.8935], ["O", 0.4257, 0.1475, 0.7517], ["N", 0.0527, 0.3714, 0.5469], ["O", 0.1131, 0.1538, 0.9831], ["La", 0.2061, 0.4767, 0.6648], ["O", 0.4607, 0.6274, 0.7101], ["La", 0.8092, 0.888, 0.5175], ["O", 0.5934, 0.726, 0.9016], ["La", 0.61, 0.5645, 0.7591], ["O", 0.9529, 0.9243, 0.4555], ["La", 0.5384, 0.2548, 0.9097], ["O", 0.8187, 0.9701, 0.7412], ["La", 0.5826, 0.2577, 0.574], ["La", 0.8329, 0.0096, 0.6744], ["La", 0.8897, 0.2763, 0.9142], ["La", 0.2822, 0.3057, 0.758], ["O", 0.5388, 0.6793, 0.6246], ["La", 0.5317, 0.4806, 0.6509], ["La", 0.5312, 0.5517, 0.9423], ["O", 0.4032, 0.932, 0.4449], ["O", 0.2123, 0.6994, 0.4635], ["La", 0.5222, 0.1128, 0.6698], ["O", 0.0025, 0.8708, 0.8045], ["O", 0.1771, 0.4006, 0.8183], ["O", 0.963, 0.8076, 0.9576], ["O", 0.6865, 0.1604, 0.7086], ["O", 0.4274, 0.6096, 0.8017], ["O", 0.2292, 0.0586, 0.8266], ["O", 0.1471, 0.6552, 0.9784], ["La", 0.0825, 0.2246, 0.8374], ["O", 0.7024, 0.8826, 0.827], ["O", 0.8931, 0.1884, 0.6445], ["La", 0.781, 0.7193, 0.9331], ["O", 0.3436, 0.2458, 0.8861], ["La", 0.1283, 0.1841, 0.6766], ["O", 0.6099, 0.1215, 0.4408], ["O", 0.2166, 0.8181, 0.7444], ["O", 0.5255, 0.0637, 0.8842], ["O", 0.1281, 0.9096, 0.8907], ["La", 0.9598, 0.4538, 0.6126], ["La", 0.1129, 0.8636, 0.6783], ["N", 0.7792, 0.8207, 0.5758], ["O", 0.8482, 0.3483, 0.4444], ["La", 0.2324, 0.3173, 0.9374], ["O", 0.2504, 0.2889, 0.471], ["O", 0.0231, 0.5189, 0.4621], ["O", 0.9215, 0.0748, 0.5247], ["O", 0.4185, 0.7419, 0.9617], ["O", 0.6635, 0.0513, 0.5366], ["O", 0.6075, 0.3095, 0.5016], ["O", 0.6069, 0.5859, 0.4465], ["O", 0.8723, 0.6486, 0.8752], ["O", 0.4508, 0.9145, 0.7967], ["O", 0.7066, 0.7153, 0.7293], ["La", 0.5263, 0.7621, 0.839], ["La", 0.9762, 0.7627, 0.5941], ["La", 0.0152, 0.4344, 0.7648], ["La", 0.2325, 0.4926, 0.474], ["N", 0.9237, 0.3471, 0.9736], ["La", 0.851, 0.7394, 0.816], ["O", 0.4231, 0.4372, 0.4536], ["O", 0.2224, 0.4716, 0.9028], ["N", 0.2609, 0.0237, 0.6716], ["La", 0.4409, 0.2332, 0.479], ["O", 0.5944, 0.2882, 0.641], ["O", 0.5459, 0.6757, 0.5415], ["O", 0.8128, 0.7232, 0.4768]]}, "definitions": "The barrier for holes is the channel's valence edge less the insulator's, and that for electrons is the insulator's conduction edge less the channel's. By our own rule, the glass's valence edge passes over one filled level for every 20 anions, which in oxides usually puts it 0.2 to 0.7 eV under the highest, and with nitrogen can put it further. Its conduction edge passes over up to as many empty levels that are spread over fewer than ten atoms.", "run_times": ["r²SCAN and HSE06 on the channel's crystal in our DFT code (8 atoms): 279 s on 16 vCPUs (AMD EPYC).", "melt, quench and vibrations of the glass with PET-MAD, 6 runs (90 atoms): 1,530 to 3,086 s each on 4 vCPUs (AMD EPYC).", "r²SCAN relaxation of the glass in our DFT code, 6 runs (90 atoms): 169 to 448 s each on 16 vCPUs (AMD EPYC, Intel Xeon).", "levels of the glass in our DFT code, once with HSE06 and twice with dielectric-dependent PBE0, 6 runs (90 atoms): 265 to 980 s each on 16 vCPUs (AMD EPYC, Intel Xeon).", "melt and quench of the insulator on the channel with PET-MAD, 10 runs (226 atoms): 776 to 1,636 s each on 16 vCPUs (AMD EPYC).", "r²SCAN relaxation of the stack in our DFT code, 10 runs (226 atoms): 443 to 920 s each on 16 vCPUs (AMD EPYC, Intel Xeon)."]}